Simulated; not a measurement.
{"formula": "C21H13BF2N2S", "space_group": "P-1", "property": "refractive index and optical absorption", "method": {"name": "r²SCAN+rVV10 by independent particles, moved to HSE06's gap, without excitons, local fields, phonons or spin–orbit coupling", "program": "dft", "known_error": "In our tests on three crystals of molecules or rare-gas atoms the refractive index was 6 to 9% too high, partly because their relaxed cells are denser than the measured ones."}, "notes": ["Local fields, which are strong in a molecule or a molecular ion, would lower the index most along its bonds, and can halve the birefringence.", "The onsets rest on HSE06's gap, which is too narrow in such crystals, and leave out excitons, which lower a real edge and so take back much of that error, or reverse it. In our two tests, that gap lay 0.3 and 0.4 eV above the measured edge of absorption.", "Coordinates of k are in the reciprocal axes of the conventional cell."], "caution": "The crystal's structure or ground state is in some doubt; see the notes after the results.", "values": {"refractive_index_at_long_wavelengths": 2.06, "electronic_permittivity": 4.37, "refractive_index_at_589_nm": 3.25, "refractive_index_at_589_nm_by_polarisation": {"at 39° from b": 1.7, "at 40° from a": 2.2, "at 34° from c": 5.84}, "birefringence_at_long_wavelengths": 0.889, "birefringence_at_589_nm": 4.147, "abbe_number": null, "onset_of_direct_absorption_at_1_per_μm_eV": 2.05, "onset_above_band_gap_eV": 0.04, "onset_of_direct_absorption_at_10_per_μm_eV": 2.09, "direct_absorption_at_589_nm_per_μm": 12, "efficiency_of_an_ideal_solar_cell_0.5_μm_thick_by_direct_absorption_percent": 20.7}, "structure": {"cell": {"a": 7.876, "b": 10.522, "c": 11.002, "alpha": 109.66, "beta": 109.93, "gamma": 88.89}, "sites": [["C", "2i", 0.0312, 0.3014, 0.1009], ["C", "2i", 0.0324, 0.1942, 0.9858], ["C", "2i", 0.0438, 0.1528, 0.3959], ["C", "2i", 0.0649, 0.252, 0.5236], ["C", "2i", 0.0614, 0.75, 0.4127], ["C", "2i", 0.069, 0.6647, 0.2848], ["C", "2i", 0.0843, 0.0044, 0.2084], ["C", "2i", 0.0842, 0.0302, 0.7845], ["C", "2i", 0.1148, 0.9088, 0.0914], ["C", "2i", 0.1182, 0.6963, 0.8582], ["C", "2i", 0.1648, 0.1206, 0.3226], ["C", "2i", 0.2146, 0.3623, 0.5895], ["C", "2i", 0.2248, 0.7104, 0.2732], ["C", "2i", 0.2321, 0.4446, 0.5165], ["C", "2i", 0.2631, 0.7984, 0.9317], ["C", "2i", 0.2631, 0.9038, 0.0486], ["C", "2i", 0.3112, 0.821, 0.3941], ["C", "2i", 0.3318, 0.393, 0.7263], ["C", "2i", 0.3595, 0.5579, 0.5804], ["C", "2i", 0.4608, 0.5055, 0.7889], ["C", "2i", 0.4735, 0.5889, 0.7169], ["H", "2i", 0.0313, 0.418, 0.7901], ["H", "2i", 0.1224, 0.6148, 0.7677], ["H", "2i", 0.1433, 0.3813, 0.1583], ["H", "2i", 0.1412, 0.4213, 0.4107], ["H", "2i", 0.271, 0.6719, 0.1872], ["H", "2i", 0.2964, 0.175, 0.354], ["H", "2i", 0.322, 0.3273, 0.7817], ["H", "2i", 0.376, 0.7958, 0.8964], ["H", "2i", 0.3769, 0.9818, 0.1073], ["H", "2i", 0.3695, 0.6222, 0.5236], ["H", "2i", 0.4376, 0.8815, 0.4235], ["H", "2i", 0.4302, 0.3206, 0.2335], ["H", "2i", 0.4494, 0.4712, 0.1047], ["B", "2i", 0.2771, 0.9387, 0.6297], ["N", "2i", 0.1098, 0.9432, 0.6731], ["N", "2i", 0.213, 0.8457, 0.477], ["S", "2i", 0.2089, 0.1724, 0.9175], ["F", "2i", 0.3411, 0.069, 0.6493], ["F", "2i", 0.4158, 0.8819, 0.7077]], "relaxed_in": "r²SCAN+rVV10", "starting_structure": "a measured one from the Crystallography Open Database"}, "ground_state": {"method": "r²SCAN+rVV10", "program": "dft", "energy_above_hull_meV_per_atom": 197, "magnetic_order": "none"}, "notes_on_the_results": {"notes": ["Every transition is moved up by 0.45 eV, which makes the least direct gap 2.05 eV, as in HSE06. The band gap in HSE06 is 2.01 eV, and without phonons nothing is absorbed between the two.", "The transition across r²SCAN+rVV10's least direct gap, at a point near k = (0.02, −0.44, 0.31), is weak: its Kane energy 2|p|²/m is 0.54 eV, as a mean over polarisations. The first transition at that point whose mean Kane energy is 1 eV or more lies 0.16 eV higher. But absorption is strong just above that gap, so the transition across the least direct gap doesn't describe the edge.", "Some polarisation reaches 1 per μm at 2.05 eV, and each has done so by 3.12 eV. But they don't all reach it at once until 4.24 eV.", "Up to 9 eV, the mean ε₂, smoothed by 0.1 eV, has 6 peaks, of which the lowest in energy and the most prominent are 8.4 at 2.2 eV, 1.6 at 3.4 eV, 3.1 at 5.0 eV and 4.1 at 5.6 eV.", "Light of 589 nm lies above the direct gap, so the index there is the real part of a complex one, which we haven't tested and which can change fast with the wavelength. The mean index doesn't rise from 656 nm to 486, where it is 2.52 and 1.45, so it has no Abbe number.", "The mean indices, the absorption, its onsets and the efficiency are from n and k averaged over the three principal polarisations, whose permittivities are the eigenvalues of the complex tensor. The electronic permittivity is the mean of those eigenvalues in the static limit, and so needn't be the mean index squared. At 589 nm the three polarisations have indices of 1.70, 2.20 and 5.84, and coefficients 4πk/λ of 0.14, 0.18 and 37 per μm. The onsets that are given for single polarisations are for linear ones, which needn't be these. Where the polarisations differ much, a real film or powder can be far from their mean, depending on its grains' size and orientation.", "Sunlight (AM1.5G) offers 14.4 mA/cm² above the band gap of 2.01 eV, of which a film 500 nm thick on a mirror, with no reflection at its front, absorbs 13.2. With only the radiative loss of a perfect absorber with that gap, a film's efficiency would be 20.7%.", "At photon energies where a polarisation has a negative ε₁ and an ε₂ under 0.05, it reflects light and hardly absorbs it, so its k counts as zero in the absorption, the onsets and the efficiency.", "The remaining notes are on the crystal's structure and ground state.", "Its volume ends 6% smaller than in the measured structure from which it began. The calculation leaves out thermal and zero-point expansion.", "In our tests on crystals of molecules, so narrow a gap in r²SCAN+rVV10 was typically 25 to 40% narrower than HSE06's, which may itself be too narrow."]}, "run_times": {"this_property": ["HSE06 single point with band energies (80 atoms, 12 k-points, bands at 8 k-points): 56 s on 32 vCPUs (Intel Xeon).", "r²SCAN+rVV10 single point with independent-particle optics (80 atoms, 36 k-points, 324 bands, k·p interpolation between the k-points): 63 s on 16 vCPUs (AMD EPYC).", "r²SCAN+rVV10 single point with independent-particle optics (80 atoms, 36 k-points, 1 k-point for the optics, 104 empty bands): 93 s on 16 vCPUs (Intel Xeon).", "Together these used 71 vCPU-minutes."]}}